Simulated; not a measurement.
{"formula": "WO2", "space_group": "P4_2/mnm", "property": "band gap", "method": {"name": "HSE06, without phonons or spin–orbit coupling", "program": "dft"}, "notes": ["HSE06 exaggerates a metal's splitting of the spins, and can make a half-metal of one that really has no such gap, or no moments.", "The calculation keeps the crystal's symmetry, so it could miss a gap that needs orbitals or charges to order, or atoms to pair.", "Spin–orbit coupling, which is left out, can open a gap in a partly filled 4d or 5d shell.", "An atomic sphere holds only a third to three quarters of a 4d or 5d ion's spin.", "The remaining notes are on the crystal's structure and ground state.", "The magnetic orders were compared without spin–orbit coupling, which is strong on W, and can change which is lowest.", "r²SCAN+U can choose the wrong magnetic order, or give one to a crystal that really has none."], "caution": "Some of these results are doubtful; see the notes after them.", "structure": {"cell": {"a": 4.649, "c": 3.243}, "sites": [["W", "2a", 0, 0, 0], ["O", "4f", 0.3038, 0.3038, 0]], "relaxed_in": "r²SCAN+U (U = 3 eV on W)", "starting_structure": "a calculated one from the Materials Project"}, "values": {"band_gap_eV": 0.0, "gap_of_one_spin_eV": 4.95, "sizes_of_the_largest_moments_within_atomic_spheres_μB": {"W": 0.98}}, "ground_state": {"method": "r²SCAN+U", "program": "dft", "energy_above_hull_meV_per_atom": 0, "band_gap_eV": 0.0, "band_gap_with_spin_orbit_eV": 0.0, "magnetic_order": "ferromagnetic"}, "notes_on_the_results": {"notes": ["It is a half-metal in HSE06: the minority spin has a gap of 4.95 eV, with the Fermi level about 4.1 eV above the gap's lower edge.", "In r²SCAN+U it is a half-metal too.", "The remaining notes are on the crystal's structure and ground state.", "Two compounds that might be among its lowest competing phases, W₈O₂₁ (from the Materials Project, space group Pbam, with 116 atoms in its primitive cell) and W₂₅O₇₃ (from the Materials Project, space group P2/c, with 196 atoms in its primitive cell), went uncalculated, so the energy above the hull may be too low.", "The lowest calculated mixture of competing phases rests on the fitted energy of W, with which that metal's compounds are usually off by 0.1 eV for each of its atoms, and seldom by over 0.3. Alloys and other metal-rich compounds of W are left out in r²SCAN+U, and one of them might lower the mixture.", "The crystal comes out as a metal with its U, which suits insulators: a U favours moments, and an order of charges or orbitals that would open a gap can be missed.", "A U works against bonds between atoms of Mo or W, and favours moments in their place: in our tests with r²SCAN, it removed the pairs of MoO₂'s measured structure, and took the real La₂Mo₂O₇ from 9 to 67 meV per atom above the hull. Here such atoms have moments and lie near enough to bond, so those moments, the structure and any gap may be false, and the crystal may seem more stable than it is."], "on_the_method": {"known_error": "In our tests HSE06 and r²SCAN disagreed on which magnets are half-metals, as on Co₂MnSi and Co₂FeSi, and we have no test of one spin's gap against measurement."}}, "run_times": {"this_property": ["HSE06 single point with band energies (6 atoms, 250 k-points, bands at 6 k-points, spin-polarised): 51 s on 16 vCPUs (Intel Xeon).", "PBEsol+U single point, 5 runs (6 atoms, 54 k-points, spin-polarised): 2 to 25 s each on 4 vCPUs, summing to 37 s.", "PBEsol+U search for the lowest filling of the orbitals (6 atoms, 54 k-points, spin-polarised, light settings): 15 s on 4 vCPUs (AMD EPYC).", "HSE06 single point (6 atoms, 250 k-points, spin-polarised): 16 s on 16 vCPUs (AMD EPYC).", "Together these used 21 vCPU-minutes."]}}